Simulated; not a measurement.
{"formula": "C12H10Br2N2Zn", "space_group": "P-1", "property": "effective masses", "method": {"name": "r²SCAN+rVV10 without spin–orbit coupling or phonons, as the bare bands' conductivity masses, averaged over each edge's carriers at 300 K", "program": "The DFT code and BoltzTraP2 26.3.1"}, "notes": ["A carrier's mass is the harmonic mean over directions.", "The distance to the next band is the least at one k-point, among the states within 0.1 eV of the edge.", "A density-of-states mass gives the effective density of states at 300 K, and can lie under the conductivity mass where a band isn't parabolic.", "Coordinates of k are in the reciprocal axes of the conventional cell.", "The remaining notes are on the crystal's structure and ground state.", "The gap in r²SCAN+rVV10 is typically 20 to 30% too narrow, by our tests."], "caution": "Some of these results are doubtful; see the notes after them.", "values": {"electron_mass_mₑ": 3.3, "electron_masses_by_direction_mₑ": {"at 31° from [1−10]": 2.2, "at 18° from [11−1]": 2.9, "at 15° from [111]": 9.6}, "electron_density_of_states_mass_mₑ": 3.0, "effective_density_of_conduction_states_at_300_K_per_cm3": 1.3e+20, "conduction_bottom_at": "zone-boundary point k = (0.5, 0.5, 0)", "distance_to_the_next_conduction_band_eV": 0.0, "hole_mass_mₑ": 8.1, "hole_masses_by_direction_mₑ": {"at 2° from a": 4.5, "at 31° from the normal to the ac plane": 8.4, "at 7° from [011]": 30}, "hole_density_of_states_mass_mₑ": 6.9, "effective_density_of_valence_states_at_300_K_per_cm3": 4.5e+20, "valence_top_at": "near k = (−0.49, 0.33, 0.59)", "distance_to_the_next_valence_band_eV": 0.01}, "structure": {"cell": {"a": 5.43, "b": 7.721, "c": 15.386, "alpha": 77.87, "beta": 88.29, "gamma": 89.58}, "sites": [["N", "2i", 0.1217, 0.3263, 0.3227], ["N", "2i", 0.1316, 0.6632, 0.153], ["H", "2i", 0.0046, 0.219, 0.747], ["H", "2i", 0.0377, 0.4726, 0.6252], ["H", "2i", 0.0317, 0.1035, 0.6266], ["H", "2i", 0.0609, 0.2693, 0.0564], ["H", "2i", 0.262, 0.1075, 0.2805], ["H", "2i", 0.2494, 0.565, 0.0439], ["H", "2i", 0.3228, 0.0461, 0.836], ["H", "2i", 0.3487, 0.6606, 0.5329], ["H", "2i", 0.3533, 0.163, 0.5142], ["H", "2i", 0.4012, 0.0702, 0.0808], ["Zn", "2i", 0.3486, 0.5048, 0.2425], ["C", "2i", 0.0253, 0.2275, 0.8157], ["C", "2i", 0.0461, 0.6127, 0.6252], ["C", "2i", 0.0436, 0.9635, 0.6263], ["C", "2i", 0.0573, 0.2561, 0.9877], ["C", "2i", 0.1218, 0.1527, 0.3223], ["C", "2i", 0.1164, 0.6511, 0.0676], ["C", "2i", 0.2038, 0.131, 0.8664], ["C", "2i", 0.2206, 0.7193, 0.5736], ["C", "2i", 0.2232, 0.9008, 0.5734], ["C", "2i", 0.226, 0.1456, 0.955], ["C", "2i", 0.3972, 0.0237, 0.52], ["C", "2i", 0.4111, 0.0513, 0.0128], ["Br", "2i", 0.3821, 0.6543, 0.8344], ["Br", "2i", 0.4579, 0.6983, 0.3381]], "relaxed_in": "r²SCAN+rVV10", "starting_structure": "a measured one from the Crystallography Open Database"}, "ground_state": {"method": "r²SCAN+rVV10", "program": "dft", "energy_above_hull_meV_per_atom": 197, "magnetic_order": "none"}, "notes_on_the_results": {"notes": ["The valence band comes within 0.02 eV of its top at the zone-boundary point k = (0.5, 0.5, 0) too."], "on_the_method": {"known_error": "We have no test on bands as narrow as its electrons' and holes', whose masses depend strongly on the functional, and whose real carriers often hop as small polarons."}}, "run_times": {"this_property": ["r²SCAN+rVV10 single point with band energies, 6 runs (54 atoms, 18 k-points): from 9 s (bands at 1 k-point) to 65 s (bands at 280 k-points) on 16 vCPUs (AMD EPYC), summing to 3.6 min.", "BoltzTraP2, band interpolation and Boltzmann transport (54 atoms, 12 bands, 348 irreducible k-points): 6 s on 4 vCPUs (AMD EPYC).", "Together these used 58 vCPU-minutes."]}}